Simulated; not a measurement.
{"formula": "Fe14ZnGa", "space_group": "Cmmm", "property": "magnetocrystalline anisotropy and orbital moments", "method": {"name": "r²SCAN with spin–orbit coupling, in the projected form, by second variation, summed by tetrahedra, without the spins' canting", "program": "dft", "known_error": "On 20 ferromagnetic metals in our tests, given their measured structures and orders, it had the measured easy direction for 16 and the anisotropy constant within a factor of two for 10, but another order can reverse its sign. r²SCAN has no unique form for spins that can tilt. On 60 random magnets with small cells, in the DFT code but with smearing, older PAW data and coarser k-meshes, the spin–orbit part in its multicollinear form, which we trust less, differed from the projected form's by a median of 21%, and had the other sign for 6."}, "notes": ["The anisotropy field is 2K/M, the magnetic hardness is √(K/μ₀M²), and the bound on the energy product is for a coercivity as large as that field.", "The anisotropy is for 0 K, and includes the dipolar energy. We haven't tested the orbital moments against measurements.", "An element's sites are numbered as they come in the structure.", "The remaining notes are on the crystal's structure and ground state.", "r²SCAN puts the magnetic metals Cr, Fe and Co too low in energy beside many of their compounds, so one that has been made can seem unstable, most of all where that element is among its competing phases.", "r²SCAN can give a metal moments that are too large, or that the real one lacks, and can choose the wrong order."], "values": {"anisotropy_constant_MJ_per_m3": 0.28, "anisotropy_energy_meV_per_magnetic_atom": 0.023, "easy_axis": "c", "hard_axis": "a", "direction_is_clear_of_the_k_point_error": true, "anisotropy_field_T": 0.31, "magnetic_hardness_parameter": 0.26, "bound_on_the_energy_product_kJ_per_m3": 474, "spin_magnetisation_T": 2.22, "orbital_moments_μB": {"spins along c": {"Fe1": 0.048, "Fe2": 0.047, "Fe3": 0.05, "Fe4": 0.048, "Fe5": 0.048, "Fe6": 0.051, "Zn": -0.003}, "spins along b": {"Fe1": 0.048, "Fe2": 0.047, "Fe3": 0.046, "Fe4": 0.05, "Fe5": 0.047, "Fe6": 0.049, "Zn": -0.002}}}, "structure": {"cell": {"a": 5.883, "b": 8.06, "c": 8.05}, "sites": [["Fe", "2a", 0, 0, 0], ["Fe", "2b", 0.5, 0, 0], ["Fe", "4e", 0.25, 0.25, 0], ["Fe", "4f", 0.25, 0.25, 0.5], ["Fe", "8n", 0, 0.249, 0.2527], ["Fe", "8o", 0.2516, 0, 0.2446], ["Zn", "2c", 0.5, 0, 0.5], ["Ga", "2d", 0, 0, 0.5]], "relaxed_in": "r²SCAN", "starting_structure": "a calculated one from the Alexandria database"}, "ground_state": {"method": "r²SCAN", "program": "dft", "energy_above_hull_meV_per_atom": 15, "magnetic_order": "ferromagnetic"}, "notes_on_the_results": {"notes": ["Spin–orbit coupling is added to the collinear state by second variation. In r²SCAN the spin moments within atomic spheres are Fe1 2.77, Fe2 2.73, Fe3 2.84, Fe4 2.70, Fe5 2.74, Fe6 2.76, Zn −0.09, Ga −0.13 μB.", "The easiest direction is c. Spins along b cost 0.0235 meV per magnetic atom more, and along a, the hardest, 0.0697. The barrier between the first two is K = 0.276 MJ/m³, to within about 0.014 from the k-points and how they are summed.", "In meV per magnetic atom, the energy along b less that along c is made of +0.0255 from spin–orbit coupling in second variation with smearing, +0.0017 from removing the smearing and −0.0038 from the dipolar fields between the atoms (without a sample's shape). Half the change in each element's spin–orbit energy is Fe +0.0236, Zn +0.0004, Ga +0.0008. That splits what two elements cause together equally between them, and would add up to the first part if second order were exact.", "Orbital moments are means over a site's atoms, projected on orthogonalised (Löwdin) atomic orbitals, in second variation, and positive where parallel to the atom's spin.", "The dipolar part is summed over the spin density of the run without spin–orbit coupling. It leaves out each atom's field on itself, taking an atom to be all the points that lie nearest to it. With touching spheres as the atoms, it would be −0.0037 meV per magnetic atom, in place of −0.0038.", "In its projected form, r²SCAN sees the spin density only along the direction that is being tested, so a tilt of the spins away from that direction has no exchange field. Symmetry lets the spins cant when they lie along some of these directions. The projected form leaves out the energy of that canting, which can exceed the whole anisotropy, and reverse its sign.", "The finest k-mesh has 2,048 points. The directions' energies are summed on it by tetrahedra, which have no smearing but converge more slowly with the k-mesh. The density, the spin and orbital moments and the elements' shares have a Gaussian smearing of 0.1 eV. The PAW data and the cutoff, of 561 eV, are the defaults of the DFT code."]}, "run_times": {"this_property": ["r²SCAN single point (16 atoms, 256 k-points, spin-polarised): 38 s on 8 vCPUs (Intel Xeon).", "NumPy and SciPy, dipolar sum over the spin density: 8 s on 8 vCPUs (Intel Xeon).", "r²SCAN single point with force-theorem magnetic anisotropy, continued from the converged state (16 atoms, 256 k-points, 2,048-point k-mesh for the non-self-consistent bands, spin-polarised): 9.3 min on 8 vCPUs (Intel Xeon).", "Together these used 81 vCPU-minutes."]}}